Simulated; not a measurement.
{"material": "amorphous SiO₂/largely crystalline HfO₂ with an oxide layer of 75% V and 25% Ti", "family": "dipole layers between amorphous silica and largely crystalline hafnia", "design": {"dopant": "V", "codopant": "Ti", "share": 25}, "added_cations_1e14_per_cm2": {"Ti": 1.81, "V": 5.44}, "method": "Learned potentials made this structure. NEP89 quenched the two films, and PET-MAD relaxed them, and then, with every mass set to 25 u, melted the middle of the stack at 5000 K, held it at 3200 K for 4.5 ps, cooled it to 1400 K in 9 ps and then to 100 K, and relaxed it. r²SCAN at 500 eV (PAW, Γ point, dipole correction) then relaxed it for up to 12 steps, towards 0.12 eV/Å. Atoms tagged 0 stayed where the potentials put them, and those tagged 2 moved as one body. The undoped stacks' and crystalline oxides' values were calculated beforehand in the DFT code, with the same PAW files. A threshold shift is the vacuum step of a blank, which is the same stack with a layer of HfO₂, less this stack's.", "check_against_measurements": "This method missed its check: for six elements, differences between mean shifts were 0.32 V off, where 0.25 was allowed and predicting no change gives 0.44. That supports a large change's direction, and not its size. The other quantities are unchecked. Measured with Ti alone, in other stacks: about +0.25 V for 1 nm of its oxide (Maeng et al., Applied Physics Letters 96, 082905, 2010). No measured shift was compared for V.", "limits": "There is no silicon channel, gate metal or fixed charge, and the layer was put at the interface by hand. The potentials have no explicit long-range electrostatics. PET-MAD's energies favour large dipoles more than r²SCAN's do, so it probably exaggerates differences between layers. The slab's free faces can set its gap. The melt's height is fixed by an assumed volume for each oxide, which the added thickness mostly repeats.", "note": "This is one small glass. Its step scatters from glass to glass by 0.6 to 1.2 V, depending on the layer, so only the mean of many is a prediction. A state's shares are as the DFT code divides it among the atoms, and another division would give other shares.", "zero_of_the_shifts": "The blank only adds HfO₂ to HfO₂, which should shift nothing, yet its vacuum step lies 0.26 ± 0.05 V from that of the stack with no layer, for an unknown cause. So the zero of these shifts is unsure by about that much, and those from the blank were mostly more negative than the measured ones. This layer's mean shift is negative from the blank and positive from the stack with no layer, so the calculation doesn't show which way it moves a threshold.", "threshold_shift_of_all_cells_V": {"mean": -0.222, "standard_error": 0.061, "cells": 125, "mean_from_the_stack_with_no_layer": 0.061}, "r2SCAN": {"vacuum_step_hafnia_less_silica_eV": -1.004, "slab_gap_eV": 1.875, "highest_filled_state_shares": {"Si": 0.0, "O": 0.95, "Hf": 0.05, "Ti": 0.0, "V": 0.0}, "lowest_empty_state_shares": {"Si": 0.01, "O": 0.26, "Hf": 0.01, "Ti": 0.0, "V": 0.72}, "threshold_shift_V": -0.971, "largest_force_left_eV_per_angstrom": 0.085, "dopants": {"Ti": {"effective_coordination_number": 4.79, "oxygen_bond_angstrom": 1.911, "share_of_its_oxygens_on_Si": 0.1, "share_of_its_oxygens_on_Hf": 0.7}, "V": {"effective_coordination_number": 3.74, "oxygen_bond_angstrom": 1.721, "share_of_its_oxygens_on_Si": 0.23, "share_of_its_oxygens_on_Hf": 0.41}}, "Si_O_Si_bridges": 43, "oxygens_on_one_Si": 10, "O_O_bonds": 0}, "structure_from_the_learned_potentials": {"cell_angstrom": [10.5, 10.5, 30.0], "elements": "Si Si O O O Si O Si Si O O Si O O Si O O O O O O Si O O Si Si Si Si O O O Si O O O O Si O Si O O O O O Si O O O Si O O Si O Si O O Si O O O Si O Si O O O O O Si O Si O O O O Hf O Hf O Hf O O Hf O Hf Hf O O Hf O O O Hf O Hf O Hf O O O Hf O Hf O Hf Hf O Hf O O O O O O O O O O O O Hf O O O O Hf Hf O O Hf O O O Hf Hf Hf O Hf O O Hf O O O O O O O Ti O O O O V O V Ti V V O O O O O O O O V O V O", "tags": "011011000100011110110110101111011001110111111100100100111010000011000100212111112222122221121212211111221112212111212121221212121222212221112211111111111111111111111111111", "positions_angstrom": [[5.265, 9.789, 6.353], [7.415, 5.897, 9.385], [7.677, 0.712, 15.791], [4.364, 3.748, 6.758], [8.461, 5.324, 10.49], [1.052, 3.71, 12.716], [2.082, 4.79, 7.409], [4.171, 7.804, 8.367], [0.012, 1.104, 7.08], [5.313, 9.742, 10.907], [4.382, 6.175, 8.086], [0.307, 8.926, 6.089], [2.952, 1.602, 7.563], [10.497, 0.819, 15.73], [10.008, 7.739, 11.235], [1.272, 5.101, 16.332], [7.557, 4.28, 13.423], [5.263, 8.869, 7.731], [9.223, 0.715, 13.475], [0.576, 8.877, 11.688], [6.665, 4.502, 8.879], [5.375, 8.069, 10.841], [1.788, 2.916, 9.319], [0.81, 10.486, 6.192], [1.785, 9.08, 12.731], [8.231, 9.89, 6.326], [0.491, 5.751, 15.047], [8.357, 4.283, 14.859], [2.524, 3.684, 12.108], [3.034, 9.947, 12.204], [0.596, 0.721, 8.578], [6.586, 3.207, 12.683], [0.889, 2.268, 13.468], [3.448, 6.298, 5.717], [4.139, 8.991, 5.427], [8.925, 7.435, 12.395], [3.937, 0.162, 11.091], [6.786, 3.019, 11.066], [2.056, 1.378, 8.896], [5.306, 7.478, 12.356], [9.277, 8.304, 9.904], [2.435, 7.564, 12.886], [6.493, 7.127, 10.053], [0.97, 4.956, 13.731], [10.048, 4.979, 10.406], [4.273, 1.656, 11.592], [1.498, 8.148, 5.298], [10.365, 4.466, 8.885], [10.209, 1.698, 14.398], [6.758, 9.815, 5.667], [2.825, 8.132, 7.508], [5.839, 3.456, 9.779], [8.307, 6.558, 8.178], [2.994, 7.885, 5.901], [4.013, 7.873, 9.96], [2.945, 0.389, 9.818], [4.007, 3.251, 11.798], [8.932, 0.849, 6.717], [0.301, 6.372, 10.786], [9.318, 9.075, 5.399], [3.603, 5.219, 6.978], [0.397, 2.699, 6.97], [4.455, 2.186, 7.365], [5.073, 0.924, 6.528], [4.491, 4.054, 10.465], [10.449, 3.874, 11.535], [5.297, 2.321, 8.764], [10.45, 8.149, 7.507], [1.056, 3.74, 8.078], [3.864, 2.475, 19.207], [9.045, 8.014, 8.336], [8.076, 9.159, 7.759], [2.119, 5.642, 24.643], [5.904, 1.716, 20.329], [9.115, 5.642, 24.639], [9.29, 8.594, 19.224], [7.298, 6.33, 18.349], [3.86, 5.89, 20.473], [3.377, 3.518, 16.434], [7.419, 0.392, 20.571], [9.108, 2.832, 24.699], [2.114, 0.391, 24.649], [0.366, 1.683, 24.277], [0.37, 0.43, 22.693], [9.234, 3.069, 19.379], [9.121, 9.521, 23.179], [9.12, 0.393, 24.65], [0.365, 3.156, 22.89], [3.867, 6.932, 24.275], [7.341, 3.762, 19.304], [2.119, 7.01, 20.796], [5.616, 8.082, 24.702], [7.265, 5.6, 20.397], [5.612, 0.391, 24.635], [2.134, 8.538, 19.433], [7.374, 0.424, 22.692], [2.118, 4.269, 23.171], [9.07, 4.523, 21.019], [8.924, 6.966, 20.455], [9.105, 1.728, 20.874], [1.999, 3.221, 19.533], [5.597, 9.804, 21.068], [9.112, 4.267, 23.173], [7.353, 5.678, 22.693], [0.254, 5.95, 20.513], [4.008, 0.848, 20.606], [3.882, 9.884, 19.273], [5.61, 4.272, 23.175], [2.119, 2.834, 24.699], [2.176, 1.774, 20.964], [2.117, 8.084, 24.701], [5.299, 4.599, 18.077], [2.105, 9.743, 21.101], [0.504, 1.939, 19.086], [7.371, 8.402, 22.89], [5.993, 2.113, 17.57], [5.612, 5.64, 24.653], [9.193, 9.684, 20.984], [3.855, 0.422, 22.687], [9.333, 3.012, 14.755], [5.617, 9.513, 23.172], [5.609, 2.832, 24.699], [8.181, 0.936, 18.685], [3.868, 8.398, 22.882], [3.857, 7.407, 18.946], [3.862, 1.682, 24.269], [7.938, 7.68, 14.102], [3.864, 3.146, 22.874], [5.47, 4.616, 20.982], [7.366, 6.931, 24.277], [0.37, 8.402, 22.88], [0.371, 5.679, 22.688], [7.359, 3.152, 22.88], [0.451, 0.627, 20.651], [0.37, 6.936, 24.271], [2.118, 9.52, 23.173], [3.871, 5.675, 22.691], [0.451, 9.155, 15.789], [2.183, 4.504, 21.064], [9.49, 9.654, 17.333], [7.362, 1.685, 24.271], [9.122, 8.082, 24.702], [6.726, 6.816, 15.435], [0.266, 4.444, 19.183], [5.277, 8.744, 17.373], [0.412, 7.328, 18.948], [4.061, 8.341, 15.014], [6.952, 9.448, 13.649], [5.422, 8.623, 19.481], [5.674, 7.099, 20.543], [0.834, 7.29, 15.186], [0.504, 9.776, 19.2], [2.849, 4.965, 18.676], [5.645, 3.03, 18.79], [5.061, 3.646, 12.966], [2.95, 4.953, 16.924], [6.439, 5.716, 16.915], [7.629, 0.425, 14.091], [3.986, 7.261, 13.59], [6.751, 1.728, 13.381], [7.223, 9.154, 19.287], [3.915, 5.768, 14.069], [9.313, 5.644, 14.942], [4.182, 6.279, 16.587], [1.332, 9.734, 14.115], [2.32, 8.725, 17.134], [9.169, 8.77, 15.002], [3.918, 8.05, 16.752], [9.292, 2.531, 17.267], [8.89, 0.911, 17.131], [7.38, 4.321, 16.126]]}, "structure_after_r2SCAN": {"cell_angstrom": [10.5, 10.5, 30.0], "elements": "Si Si O O O Si O Si Si O O Si O O Si O O O O O O Si O O Si Si Si Si O O O Si O O O O Si O Si O O O O O Si O O O Si O O Si O Si O O Si O O O Si O Si O O O O O Si O Si O O O O Hf O Hf O Hf O O Hf O Hf Hf O O Hf O O O Hf O Hf O Hf O O O Hf O Hf O Hf Hf O Hf O O O O O O O O O O O O Hf O O O O Hf Hf O O Hf O O O Hf Hf Hf O Hf O O Hf O O O O O O O Ti O O O O V O V Ti V V O O O O O O O O V O V O", "tags": "011011000100011110110110101111011001110111111100100100111010000011000100212111112222122221121212211111221112212111212121221212121222212221112211111111111111111111111111111", "positions_angstrom": [[5.265, 9.789, 6.353], [7.42, 5.892, 9.382], [7.683, 0.638, 15.753], [4.364, 3.748, 6.758], [8.46, 5.315, 10.487], [1.05, 3.67, 12.694], [2.082, 4.79, 7.409], [4.171, 7.804, 8.367], [0.012, 1.104, 7.08], [5.316, 9.736, 10.874], [4.382, 6.175, 8.086], [0.307, 8.926, 6.089], [2.952, 1.602, 7.563], [10.504, 0.765, 15.707], [10.016, 7.723, 11.229], [1.265, 5.009, 16.295], [7.571, 4.228, 13.413], [5.263, 8.869, 7.731], [9.221, 0.665, 13.47], [0.59, 8.854, 11.679], [6.665, 4.502, 8.879], [5.382, 8.066, 10.825], [1.793, 2.917, 9.313], [0.81, 10.486, 6.192], [1.803, 9.038, 12.72], [8.231, 9.89, 6.326], [0.49, 5.698, 15.027], [8.367, 4.225, 14.852], [2.526, 3.652, 12.093], [3.051, 9.906, 12.189], [0.596, 0.721, 8.578], [6.591, 3.167, 12.675], [0.889, 2.222, 13.436], [3.448, 6.298, 5.717], [4.139, 8.991, 5.427], [8.937, 7.41, 12.387], [3.937, 0.143, 11.077], [6.79, 3.005, 11.055], [2.056, 1.378, 8.896], [5.315, 7.474, 12.336], [9.28, 8.298, 9.903], [2.442, 7.519, 12.877], [6.497, 7.122, 10.037], [0.967, 4.919, 13.701], [10.046, 4.967, 10.407], [4.271, 1.637, 11.581], [1.498, 8.148, 5.298], [10.365, 4.466, 8.885], [10.22, 1.649, 14.382], [6.758, 9.815, 5.667], [2.825, 8.132, 7.508], [5.844, 3.454, 9.779], [8.307, 6.558, 8.178], [2.994, 7.885, 5.901], [4.011, 7.862, 9.959], [2.934, 0.382, 9.816], [4.012, 3.229, 11.794], [8.932, 0.849, 6.717], [0.306, 6.356, 10.78], [9.318, 9.075, 5.399], [3.603, 5.219, 6.978], [0.397, 2.699, 6.97], [4.455, 2.186, 7.365], [5.073, 0.924, 6.528], [4.499, 4.049, 10.471], [10.445, 3.846, 11.517], [5.297, 2.321, 8.764], [10.45, 8.149, 7.507], [1.056, 3.74, 8.078], [3.852, 2.369, 19.173], [9.045, 8.014, 8.336], [8.076, 9.159, 7.759], [2.096, 5.555, 24.61], [5.887, 1.623, 20.294], [9.092, 5.555, 24.607], [9.265, 8.497, 19.193], [7.295, 6.247, 18.314], [3.844, 5.8, 20.441], [3.355, 3.403, 16.405], [7.394, 0.304, 20.547], [9.085, 2.746, 24.666], [2.091, 0.305, 24.616], [0.343, 1.597, 24.244], [0.347, 0.343, 22.661], [9.218, 2.999, 19.352], [9.099, 9.434, 23.147], [9.097, 0.306, 24.618], [0.342, 3.069, 22.858], [3.844, 6.845, 24.243], [7.326, 3.671, 19.28], [2.112, 6.923, 20.759], [5.594, 7.995, 24.67], [7.249, 5.506, 20.372], [5.59, 0.304, 24.603], [2.112, 8.453, 19.406], [7.352, 0.338, 22.66], [2.095, 4.182, 23.139], [9.054, 4.44, 20.984], [8.899, 6.877, 20.426], [9.068, 1.64, 20.828], [1.99, 3.122, 19.493], [5.572, 9.712, 21.035], [9.089, 4.18, 23.141], [7.33, 5.591, 22.66], [0.24, 5.86, 20.487], [3.978, 0.75, 20.581], [3.868, 9.799, 19.231], [5.587, 4.185, 23.143], [2.096, 2.747, 24.667], [2.151, 1.69, 20.927], [2.094, 7.997, 24.669], [5.292, 4.516, 18.051], [2.104, 9.67, 21.061], [0.48, 1.851, 19.063], [7.348, 8.315, 22.858], [5.974, 2.027, 17.541], [5.589, 5.553, 24.621], [9.168, 9.596, 20.948], [3.832, 0.336, 22.655], [9.353, 2.964, 14.746], [5.595, 9.426, 23.14], [5.587, 2.745, 24.667], [8.132, 0.83, 18.633], [3.845, 8.312, 22.85], [3.842, 7.316, 18.894], [3.839, 1.596, 24.236], [7.947, 7.615, 14.1], [3.841, 3.059, 22.842], [5.443, 4.526, 20.938], [7.343, 6.844, 24.245], [0.347, 8.315, 22.848], [0.348, 5.592, 22.656], [7.337, 3.065, 22.848], [0.424, 0.541, 20.623], [0.347, 6.849, 24.238], [2.096, 9.433, 23.141], [3.848, 5.588, 22.659], [0.468, 9.096, 15.775], [2.176, 4.415, 21.017], [9.502, 9.586, 17.298], [7.34, 1.599, 24.239], [9.099, 7.995, 24.67], [6.731, 6.734, 15.417], [0.256, 4.36, 19.16], [5.289, 8.643, 17.354], [0.39, 7.236, 18.929], [4.053, 8.25, 15.018], [6.96, 9.386, 13.635], [5.41, 8.539, 19.45], [5.661, 7.007, 20.5], [0.852, 7.23, 15.178], [0.484, 9.685, 19.178], [2.834, 4.873, 18.62], [5.623, 2.935, 18.769], [5.068, 3.61, 12.964], [2.944, 4.85, 16.88], [6.428, 5.624, 16.892], [7.622, 0.372, 14.062], [3.998, 7.23, 13.571], [6.747, 1.675, 13.345], [7.206, 9.062, 19.256], [3.95, 5.732, 14.046], [9.315, 5.591, 14.937], [4.164, 6.179, 16.548], [1.351, 9.685, 14.107], [2.32, 8.643, 17.125], [9.194, 8.684, 14.981], [3.913, 7.955, 16.765], [9.302, 2.453, 17.248], [8.889, 0.837, 17.114], [7.387, 4.229, 16.116]]}, "run_times": ["melt and quench of 2 cells with the learned potential PET-MAD, 64 runs (171 atoms): 2,806 to 5,474 s each on 4 vCPUs (AMD EPYC, Intel Xeon).", "r²SCAN relaxation, 127 runs (171 atoms): 115 to 875 s each on 16 vCPUs (AMD EPYC, Intel Xeon).", "HSE06 single point, 4 runs (171 atoms): 516 to 1,240 s each on 16 vCPUs (AMD EPYC, Intel Xeon)."]}